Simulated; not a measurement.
{"formula": "Ca2TiPt3Si4", "space_group": "P-4m2", "property": "optical response and colour of a metal", "method": {"name": "r²SCAN", "program": "dft", "known_error": "In our tests on 21 metals, its reflectance near 633 nm missed the measured one by 4 percentage points in the median, but by 19 to 28 in copper, TiN and AuAl₂, and in an earlier test by 38 in VN."}, "notes": ["The spectrum is that of independent particles, without local fields or spin–orbit coupling. The free electrons' damping isn't calculated, but taken as 0.1 eV. The transitions between bands are smeared by 0.1 eV, and their lifetimes, which would smooth peaks and dips, are left out.", "A reflectance is a flat surface's at normal incidence, and the colour is that of its mirror reflection in daylight. They and ε are means over polarisations. The film is free-standing and has that mean ε, and the sunlight is AM1.5G. The sphere is far smaller than the wavelength, and a value for a range is a mean over photon energy.", "The lowest plasmon is taken as the first energy at which ε₁ rises through zero with an ε₂ under 2, or under 5 if that zero is sharp. The strongest peak of energy loss can lie far higher. Over 8 eV ε₁ often grazes zero, so the plasmon can be many eV wide, and another zero could have counted. Its energy hasn't been tested against measurement."], "structure": {"cell": {"a": 4.112, "c": 10.502}, "sites": [["Ca", "2g", 0, 0.5, 0.2538], ["Ti", "1a", 0, 0, 0], ["Pt", "1b", 0.5, 0.5, 0], ["Pt", "2g", 0, 0.5, 0.6221], ["Si", "1c", 0.5, 0.5, 0.5], ["Si", "1d", 0, 0, 0.5], ["Si", "2g", 0, 0.5, 0.8575]], "relaxed_in": "r²SCAN", "starting_structure": "a calculated one from the Alexandria database"}, "values": {"unscreened_plasma_energy_of_free_electrons_eV": 3.67, "least_unscreened_plasma_energy_over_polarisations_eV": 1.93, "polarisation_of_plasmon_and_onset": "across c", "lowest_plasmon_eV": 17.28, "interband_onset_eV": null, "reflectance_percent": {"450 nm": 50, "550 nm": 63, "633 nm": 60, "650 nm": 59}, "permittivity_at_633_nm": {"ε1": -3.3, "ε2": 26}, "interband_ε2": {"0.5 eV": 60, "0.75 eV": 36, "1 eV": 26, "1.25 eV": 21, "1.5 eV": 20, "2 eV": 25, "3 eV": 7.6, "5 eV": 7.7}, "plasmonic_quality_−ε1/ε2_at_633_nm": 0.13, "colour_CIELAB": {"L*": 82, "a*": -5, "b*": 10, "C*": 11}, "sunlight_absorbed_by_an_opaque_piece_percent": 42, "daylight_through_a_10_nm_film_percent": 24, "width_of_hyperbolic_range_eV": 0.0, "absorption_of_a_small_sphere_in_water_um2_per_um3": {"400 to 700 nm": 22, "700 to 1350 nm": 5.8}, "mean_interband_ε2_from_800_to_2500_nm": 30}, "ground_state": {"method": "r²SCAN", "program": "dft", "energy_above_hull_meV_per_atom": 49, "magnetic_order": "none"}, "notes_on_the_results": {"notes": ["The free electrons' plasma energy is 3.67 eV (4.3 across c and 1.9 along c). The plasmon is given for light polarised across c, where the crystal conducts best. That polarisation's ε₁ first rises through zero at 1.50 eV, but with an ε₂ of 19 that is too damped to count as a plasmon. The lowest zero that is sharp, or has little loss, is the plasmon at 17.28 eV.", "Up to 8 eV, the mean ε₂ of the transitions between bands has a local peak of 26 at 1.8 eV. For light polarised across c, the ε₂ of the transitions between bands is already over 1 at 0.3 eV, the lowest energy that is looked at, so no onset is given. A clear window, in which it stays under 1 just above the plasmon, is looked for only where the plasmon lies under 5 eV.", "At 633 nm, depending on the polarisation, it reflects 58% across c and 63% along c, a contrast of 5 points.", "The absorption of a small sphere of it in water has no strong, clear peak between 0.5 and 5 eV, but rises to 50 μm² per μm³ by 5 eV. The sphere's plasmon needs ε₁ near −3.5 and a small ε₂.", "From 5.02 eV to 6.49 eV, ε₁ is negative for one polarisation and positive for another, and that is the widest of several such stretches. But to count as hyperbolic it has to be larger in size than ε₂ in both, and no such range is 0.05 eV wide. Within that stretch it comes nearest at 5.98 eV, where ε is 1.4 + 6.3i across c and −1.5 + 6.3i along c."]}, "run_times": {"this_property": ["r²SCAN single point with independent-particle optics (10 atoms, 324 k-points, 162-point k-mesh for the optics, 136 bands, k·p interpolation between the k-points): 90 s on 4 vCPUs (AMD EPYC)."]}}